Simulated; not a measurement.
{"formula": "Sc2Rh5In", "space_group": "Pbam", "property": "optical response and colour of a metal", "method": {"name": "r²SCAN", "program": "dft", "known_error": "In our tests on 21 metals, its reflectance near 633 nm missed the measured one by 4 percentage points in the median, but by 19 to 28 in copper, TiN and AuAl₂, and in an earlier test by 38 in VN."}, "notes": ["The spectrum is that of independent particles, without local fields or spin–orbit coupling. The free electrons' damping isn't calculated, but taken as 0.1 eV. The transitions between bands are smeared by 0.1 eV, and their lifetimes, which would smooth peaks and dips, are left out.", "A reflectance is a flat surface's at normal incidence, and the colour is that of its mirror reflection in daylight. They and ε are means over polarisations. The film is free-standing and has that mean ε, and the sunlight is AM1.5G. The sphere is far smaller than the wavelength, and a value for a range is a mean over photon energy. The dip is the lowest clear local minimum from 390 to 750 nm, and its place is only rough.", "The lowest plasmon is taken as the first energy at which ε₁ rises through zero with an ε₂ under 2, or under 5 if that zero is sharp. The strongest peak of energy loss can lie far higher. Over 8 eV ε₁ often grazes zero, so the plasmon can be many eV wide, and another zero could have counted. Its energy hasn't been tested against measurement."], "structure": {"cell": {"a": 5.506, "b": 10.973, "c": 4.133}, "sites": [["Sc", "4g", 0.1937, 0.1386, 0], ["Rh", "2b", 0, 0, 0.5], ["Rh", "4g", 0.2097, 0.3819, 0], ["Rh", "4h", 0.0528, 0.7556, 0.5], ["In", "2d", 0, 0.5, 0.5]], "relaxed_in": "r²SCAN", "starting_structure": "a calculated one from the Alexandria database"}, "values": {"unscreened_plasma_energy_of_free_electrons_eV": 3.1, "least_unscreened_plasma_energy_over_polarisations_eV": 2.89, "polarisation_of_plasmon_and_onset": "along a", "lowest_plasmon_eV": 10.57, "interband_onset_eV": null, "reflectance_percent": {"450 nm": 57, "550 nm": 53, "633 nm": 49, "650 nm": 47}, "permittivity_at_633_nm": {"ε1": 8.4, "ε2": 19}, "dip_in_reflectance": {"wavelength_nm": 670, "reflectance_percent": 47}, "interband_ε2": {"0.5 eV": 104, "0.75 eV": 65, "1 eV": 44, "1.25 eV": 25, "1.5 eV": 20, "2 eV": 21, "3 eV": 18, "5 eV": 8.1}, "colour_CIELAB": {"L*": 78, "a*": -2, "b*": -4, "C*": 4}, "sunlight_absorbed_by_an_opaque_piece_percent": 40, "daylight_through_a_10_nm_film_percent": 19, "width_of_hyperbolic_range_eV": 0.0, "absorption_of_a_small_sphere_in_water_um2_per_um3": {"400 to 700 nm": 11, "700 to 1350 nm": 5.9}, "mean_interband_ε2_from_800_to_2500_nm": 47}, "ground_state": {"method": "r²SCAN", "program": "dft", "energy_above_hull_meV_per_atom": 50, "magnetic_order": "none"}, "notes_on_the_results": {"notes": ["The free electrons' plasma energy is 3.10 eV (3.2 along a, 2.9 along b and 3.2 along c). The plasmon is given for light polarised along a, where the crystal conducts best. That polarisation's ε₁ first rises through zero at 1.66 eV, but with an ε₂ of 18 that is too damped to count as a plasmon. The lowest zero that is sharp, or has little loss, is the plasmon at 10.57 eV.", "Up to 8 eV, the mean ε₂ of the transitions between bands has a local peak of 26 at 2.4 eV. For light polarised along a, the ε₂ of the transitions between bands is already over 1 at 0.3 eV, the lowest energy that is looked at, so no onset is given. A clear window, in which it stays under 1 just above the plasmon, is looked for only where the plasmon lies under 5 eV.", "Between 0.5 and 5 eV, a small sphere of it in water absorbs with its most prominent peak at 1.73 eV, where its cross-section for each volume is 9.6 μm² per μm³ and ε is 1.6 + 17i for the polarisation that absorbs most. By 5 eV that cross-section has risen further, to 64. The sphere's plasmon needs ε₁ near −3.5 and a small ε₂.", "From 2.52 eV to 2.90 eV, ε₁ is negative for one polarisation and positive for another, and that is the widest of several such stretches. But to count as hyperbolic it has to be larger in size than ε₂ in both, and no such range is 0.05 eV wide. Within that stretch it comes nearest at 2.76 eV, where ε is −4.2 + 23i along a, −2.4 + 25i along b and 2.6 + 20i along c."]}, "run_times": {"this_property": ["r²SCAN single point with independent-particle optics (16 atoms, 240 k-points, 120-point k-mesh for the optics, 268 bands, k·p interpolation between the k-points): 3.8 min on 4 vCPUs (Intel Xeon)."]}}